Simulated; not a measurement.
{"formula": "MnSnO3", "space_group": "Pnma", "property": "magnetic ground state among collinear orders", "method": {"name": "r²SCAN+U (U = 1.7 eV on Mn)", "program": "dft", "known_error": "On oxides and halides with a U in our tests, it told rightly whether a magnet has a net moment or is an antiferromagnet in 158 of 184, missed measured ordered moments by 0.3 μB on average, and gave an order to 10 of 11 that really have none."}, "notes": ["The moments are spins alone, and a site's is that within a sphere whose radius is about 0.4 of its atom's shortest bond.", "The values with spin–orbit coupling rest on a further run, with no atom moved and the spins started along c. All the others leave it out.", "In our tests on oxides of divalent Mn or Ni, the gap in r²SCAN with a U was mostly too narrow, by up to 1.8 eV."], "caution": "Some of these results are doubtful; see the notes after them.", "structure": {"cell": {"a": 5.494, "b": 7.813, "c": 5.354}, "sites": [["Mn", "4c", 0.0452, 0.25, 0.4924], ["Sn", "4a", 0, 0, 0], ["O", "4c", 0.4326, 0.25, 0.6255], ["O", "8d", 0.1858, 0.5669, 0.6811]], "relaxed_in": "r²SCAN+U (U = 1.7 eV on Mn)", "starting_structure": "a calculated one from the Open Quantum Materials Database"}, "values": {"magnetic_order": "antiferromagnetic", "kind_of_order_is_decided_in_this_method": true, "net_moment_μB_per_formula_unit": 0.0, "site_moments_μB": {"Mn": [4.2, -4.2]}, "with_spin_orbit": {"sizes_of_spin_moments_μB": {"Mn": 4.2}}, "without_it_on_the_same_k_points": {"sizes_of_spin_moments_μB": {"Mn": 4.2}}, "list_of_orders": [{"order": "the ground state's order (spins opposed in all of the Mn–Mn pairs at 3.78 Å, all at 3.89 Å and none at 3.94 Å)", "energy_meV_per_magnetic_atom": -12.7}, {"order": "spins opposed in half of the Mn–Mn pairs at 3.78 Å, half at 3.89 Å and half at 3.94 Å", "energy_meV_per_magnetic_atom": -11.2}, {"order": "spins opposed in all of the Mn–Mn pairs at 3.78 Å, all at 3.89 Å and half at 3.94 Å", "energy_meV_per_magnetic_atom": -11.0}, {"order": "spins opposed in none of the Mn–Mn pairs at 3.78 Å, all at 3.89 Å and half at 3.94 Å", "energy_meV_per_magnetic_atom": -10.8}, {"order": "parallel spins", "energy_meV_per_magnetic_atom": 0}]}, "ground_state": {"method": "r²SCAN+U", "program": "dft", "energy_above_hull_meV_per_atom": 28}, "notes_on_the_results": {"notes": ["By their coarse meshes of k-points, the list's energies can be several meV off.", "Another structure of this formula, a measured one (COD 1004021) in space group R-3, lies 26 meV per atom below the crystal.", "Spins are opposed in all of the Mn–Mn pairs at 3.78 Å and in all at 3.89 Å. The spins form alternating (100) layers, 2.7 Å apart.", "This is the lowest state found from 14 collinear starts. The list's distances and energies, per Mn, are from rougher runs with fewer k-points, on the structure relaxed from parallel spins. With the full k-points, and relaxed only where that promised a gain, this state lies 12.6 meV per Mn below parallel spins. The list leaves out further states, from −9.1 up."]}}